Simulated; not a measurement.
{"formula": "TiP4", "space_group": "C2/c", "property": "magnetic ground state among collinear orders", "method": {"name": "r²SCAN", "program": "dft", "known_error": "On metals with no moment on V to Ni or in an f shell in our tests, it told rightly whether a magnet has a net moment or is an antiferromagnet in 4 of 7, gave moments to 7 of 18 that have no magnetic order, and made weak magnets' moments several times too large. Its competing phases and elements may have used any of our builds. Put on one zero, their energies agreed within 0.13 meV per atom in nine of ten, but about one magnetic run in fifty ended in another state."}, "notes": ["The moments are spins alone, and a site's is that within a sphere whose radius is about 0.4 of its atom's shortest bond.", "r²SCAN can give a metal moments that are too large, or that the real one lacks, and can choose the wrong order."], "caution": "Some of these results are doubtful; see the notes after them.", "values": {"magnetic_order": "antiferromagnetic", "kind_of_order_is_decided_in_this_method": true, "net_moment_μB_per_formula_unit": 0.0, "site_moments_μB": {"Ti": [0.57, -0.57]}, "list_of_orders": [{"order": "spins opposed in half of the Ti–Ti pairs at 3.38 Å, half at 5.29 Å, none at 5.31 Å and half at 6.28 Å", "energy_meV_per_magnetic_atom": -13.4}, {"order": "spins opposed in half of the Ti–Ti pairs at 3.38 Å, half at 5.29 Å, all at 5.31 Å and half at 6.28 Å", "energy_meV_per_magnetic_atom": -13.0}, {"order": "the ground state's order (spins opposed in half of the Ti–Ti pairs at 3.38 Å, half at 5.29 Å, half at 5.31 Å and all at 6.28 Å)", "energy_meV_per_magnetic_atom": -12.1}, {"order": "spins opposed in all of the Ti–Ti pairs at 3.38 Å, all at 5.29 Å, none at 5.31 Å and all at 6.28 Å (0.4 μB on Ti)", "energy_meV_per_magnetic_atom": -6.7}, {"order": "parallel spins (0.3 μB on Ti)", "energy_meV_per_magnetic_atom": 0}]}, "structure": {"cell": {"a": 5.361, "b": 11.403, "c": 6.118, "beta": 112}, "sites": [["Ti", "4e", 0, 0.0641, 0.25], ["P", "8f", 0.2211, 0.2715, 0.8135], ["P", "8f", 0.2205, 0.4068, 0.3182]], "relaxed_in": "r²SCAN", "starting_structure": "a calculated one from the Alexandria database"}, "ground_state": {"method": "r²SCAN", "program": "dft", "energy_above_hull_meV_per_atom": 55}, "notes_on_the_results": {"notes": ["By their coarse meshes of k-points, the list's energies can be several meV off.", "Spins are opposed in half of the Ti–Ti pairs at 3.39 Å.", "This is the lowest state found from 11 collinear starts. The list's distances and energies, per Ti, are from rougher runs with fewer k-points, on the structure relaxed from parallel spins. With the two compared states relaxed and with the full k-points, this state lies 17.5 meV per Ti below parallel spins. The order that is lowest in the list has no final run to set against this one, so the pattern of the opposed spins is in doubt. The list leaves out further states, from −4.3 up.", "In its magnetic order, a distortion strains the crystal by up to 0.4% and shifts atoms by up to 0.01 Å, which is averaged out in the structure that is given."]}}